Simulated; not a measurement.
{"formula": "GaN", "space_group": "P6_3mc", "property": "the band gap as a Kohn–Sham gap plus an explicit derivative discontinuity", "method": {"name": "the GLLB-SC potential, starting from the crystal as relaxed in r²SCAN", "program": "GPAW 26.7.0", "run_in": "GLLB-SC", "in_general": "Kuisma and colleagues' potential (2010) models exact exchange, and jumps when an electron is added. It runs self-consistently on the ground state's structure, in any antiferromagnetic order, without spin–orbit coupling. Against measured gaps (Tran and Blaha's list, 2017), at measured cells, ours err by 0.35 eV without bias for 29 common s–p semiconductors. They average 0.8 eV too high for 19 wide-gap insulators, and 0.9 too low for four copper(I) compounds. GPAW gives the levels and the discontinuity, and our own scripts find the band edges. Any check in JDFTx uses pseudopotentials from an atomic solver of our own, since it can't read GPAW's files."}, "values": {"band_gap_in_GLLB-SC_in_eV": 3.22, "excess_of_the_least_direct_gap_over_the_band_gap_in_GLLB-SC_in_eV": 0}, "structure": {"cell": {"a": 3.183, "c": 5.183}, "sites": [["Ga", "2b", "1/3", "2/3", 0], ["N", "2b", "1/3", "2/3", 0.3769]], "relaxed_in": "r²SCAN", "starting_structure": "a calculated one from the Materials Project"}, "notes_on_the_results": {"notes": ["Band gap in GLLB-SC, by GPAW, on the structure that r²SCAN gave: 3.22 eV, direct, at Γ.", "The Kohn–Sham levels lie 2.33 eV apart, and the derivative discontinuity raises the empty ones by 0.90 eV.", "Band gap in r²SCAN itself, by our DFT code in the ground state: 2.35 eV, direct, at Γ."]}, "run_times": {"this_calculation": ["GPAW, GLLB-SC ground state and band-edge search (4 atoms, 245 k-points): 18 s on 16 vCPUs (Intel Xeon)."]}}